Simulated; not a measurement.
{"formula": "Rh5Be6Zn", "space_group": "Immm", "property": "relaxed structure and formation energy", "method": {"name": "r²SCAN", "program": "dft", "known_error": "On alloys and other crystals with few anions or none in our tests, it missed measured formation enthalpies by 0.05 eV per atom and volumes by 1.5% on average. Its competing phases and elements may have used any of our builds. Put on one zero, their energies agreed within 0.13 meV per atom in nine of ten, but about one magnetic run in fifty ended in another state."}, "notes": ["A learned potential took the relaxation's first steps, and DFT finished it. No distortion of lower symmetry was looked for, except any that an order of spins or orbitals brings, so the crystal may be unstable against one.", "The hull is built from a list of measured and predicted phases of these elements, in the same method. Most of those were relaxed by a learned potential and then loosely by DFT, which in a few left the potential's cell as it was.", "In our tests the cohesive energies of 22 transition metals missed by 0.4 eV per atom on average, and a compound carries its elements' errors in proportion.", "The states at the Fermi level are averaged over about 0.1 eV.", "A label such as Rh1 counts that element's sites, in the structure's order.", "The formation energy is relative to fcc Rh, hcp Be and hcp Zn.", "Our list of phases has no other structure of this formula, so none was compared."], "values": {"formation_energy_eV_per_atom": -0.649, "energy_above_hull_meV_per_atom": 0, "cohesive_energy_eV_per_atom": 4.94, "band_gap_eV": 0.0, "states_at_fermi_level_per_eV_per_atom": 0.23, "unenhanced_sommerfeld_coefficient_mJ_per_K2_per_mol_of_atoms": 0.54, "density_g_per_cm3": 8.31, "volume_Å3_per_atom": 10.55, "magnetic_order": "none", "dimensions_of_bonding": 3, "is_polar": false, "nearest_neighbours_Å": {"Rh–Be": 2.3, "Be–Zn": 2.51}, "neighbours": {"Rh1": "8 Be (4 at 2.30 and 4 at 2.42 Å), 4 Rh at 2.78 Å and 2 Zn at 2.80 Å", "Rh2": "8 Be (2 at 2.35, 2 at 2.41 and 4 at 2.48 Å), 2 Zn at 2.61 Å and 4 Rh (2 at 2.81 and 2 at 2.85 Å)", "Rh3": "8 Be (2 at 2.32, 2 at 2.33 and 4 at 2.35 Å) and 6 Rh (2 at 2.78, 2 at 2.81 and 2 at 2.85 Å)", "Be1": "6 Rh (2 at 2.30, 2 at 2.33 and 2 at 2.35 Å), 1 Be at 2.43 Å and 2 Zn at 2.51 Å", "Be2": "7 Rh at 2.32 to 2.48 Å, 1 Zn at 2.53 Å and 3 Be at 2.61 Å", "Zn": "8 Be (4 at 2.51 and 4 at 2.53 Å) and 6 Rh (4 at 2.61 and 2 at 2.80 Å)"}, "shortest_distances_of_other_pairs_Å": {"Zn–Zn": 3.9}, "lowest_mixture_of_other_formulas": [{"formula": "Rh3Be4", "space_group": "R-3", "share_of_atoms": 0.583, "formation_energy_eV_per_atom": -0.645, "structure_is_from": "our own calculations"}, {"formula": "Rh2Be2Zn", "space_group": "P4/mbm", "share_of_atoms": 0.417, "formation_energy_eV_per_atom": -0.608, "structure_is_from": "OQMD"}], "energy_above_that_mixture_meV_per_atom": -19}, "structure": {"cell": {"a": 3.899, "b": 5.603, "c": 11.591}, "sites": [["Rh", "2a", 0, 0, 0], ["Rh", "4i", 0, 0, 0.3506], ["Rh", "4j", 0.5, 0, 0.1712], ["Be", "4h", 0, 0.2829, 0.5], ["Be", "8l", 0, 0.233, 0.1756], ["Zn", "2d", 0.5, 0, 0.5]], "relaxed_in": "r²SCAN", "before_relaxation": {"source": "a calculated one from the Alexandria database", "space_group": "Immm", "cell": {"a": 3.925, "b": 5.651, "c": 11.674}, "sites": [["Rh", "2a", 0, 0, 0], ["Rh", "4i", 0, 0, 0.3501], ["Rh", "4j", 0.5, 0, 0.171], ["Be", "4h", 0, 0.2823, 0.5], ["Be", "8l", 0, 0.2334, 0.1756], ["Zn", "2d", 0.5, 0, 0.5]]}}, "notes_on_the_results": {"notes": ["The relaxed crystal is itself among the listed phases, one from Alexandria.", "No lower state came from starting with parallel spins."]}, "run_times": {"relaxation_and_ground_state": ["The learned potential PET-MAD, first guess at the structure, which DFT may not use (12 atoms): 10 s on 4 vCPUs (AMD EPYC).", "r²SCAN single point, 5 runs (12 atoms): from 9 s (243 k-points, light settings) to 26 s (648 k-points) on 4 vCPUs (Intel Xeon), summing to 89 s.", "r²SCAN relaxation, 2 runs (12 atoms): 7 s (320 k-points, 6 steps) and 13 s (648 k-points, 4 steps) on 16 vCPUs (Intel Xeon).", "r²SCAN single point with band energies (12 atoms, 360 k-points, bands at 249 k-points): 14 s on 16 vCPUs (Intel Xeon).", "Together these used 16 vCPU-minutes."]}}